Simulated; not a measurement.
{"formula": "Nb6InSb", "space_group": "Pm-3", "property": "optical response and colour of a metal", "method": {"name": "r²SCAN", "program": "dft", "known_error": "In our tests on 21 metals, its reflectance near 633 nm missed the measured one by 4 percentage points in the median, but by 19 to 28 in copper, TiN and AuAl₂, and in an earlier test by 38 in VN."}, "notes": ["The spectrum is that of independent particles, without local fields or spin–orbit coupling. The free electrons' damping isn't calculated, but taken as 0.1 eV. The transitions between bands are smeared by 0.1 eV, and their lifetimes, which would smooth peaks and dips, are left out.", "A reflectance is a flat surface's at normal incidence, and the colour is that of its mirror reflection in daylight. They and ε are means over polarisations. The film is free-standing and has that mean ε, and the sunlight is AM1.5G. The sphere is far smaller than the wavelength, and a value for a range is a mean over photon energy.", "These are the figures of the magnetic order that is given, and can change much with that order. The plasma energy and colour can be far off if the moments are false.", "The lowest plasmon is taken as the first energy at which ε₁ rises through zero with an ε₂ under 2, or under 5 if that zero is sharp. The strongest peak of energy loss can lie far higher. Over 8 eV ε₁ often grazes zero, so the plasmon can be many eV wide, and another zero could have counted. Its energy hasn't been tested against measurement."], "caution": "The crystal's structure or ground state is in some doubt; see the notes after the results.", "structure": {"cell": {"a": 5.297}, "sites": [["Nb", "6f", 0.254, 0, 0.5], ["In", "1a", 0, 0, 0], ["Sb", "1b", 0.5, 0.5, 0.5]], "relaxed_in": "r²SCAN", "starting_structure": "a calculated one, made by putting other elements into a structure from the Materials Project or the Crystallography Open Database and relaxing it with the learned potential PET-OMat"}, "values": {"unscreened_plasma_energy_of_free_electrons_eV": 3.37, "lowest_plasmon_eV": 19.18, "interband_onset_eV": null, "reflectance_percent": {"450 nm": 55, "550 nm": 53, "633 nm": 57, "650 nm": 57}, "permittivity_at_633_nm": {"ε1": 0.77, "ε2": 25}, "interband_ε2": {"0.5 eV": 101, "0.75 eV": 56, "1 eV": 38, "1.25 eV": 38, "1.5 eV": 34, "2 eV": 25, "3 eV": 22, "5 eV": 9.7}, "colour_CIELAB": {"L*": 79, "a*": 2, "b*": 0, "C*": 2}, "sunlight_absorbed_by_an_opaque_piece_percent": 39, "daylight_through_a_10_nm_film_percent": 19, "absorption_of_a_small_sphere_in_water_um2_per_um3": {"400 to 700 nm": 11, "700 to 1350 nm": 4.2}, "mean_interband_ε2_from_800_to_2500_nm": 49}, "ground_state": {"method": "r²SCAN", "program": "dft", "energy_above_hull_meV_per_atom": 21, "magnetic_order": "ferromagnetic", "kind_of_order_is_decided_in_this_method": false}, "notes_on_the_results": {"notes": ["The DFT code found the electrons' ground state again for the spectrum, with its own PAW datasets, at the structure that an earlier build had relaxed. Its warning of lost_moment is only that some moments ended smaller than they began. We checked that they keep the ground state's order, and roughly its sizes. The spectrum's ε₁ includes, at each photon energy, the part from the empty bands above those that are summed, and from the atoms' cores where their datasets allow that.", "The mean ε₁ first rises through zero at 1.06 eV, but with an ε₂ of 39 that is too damped to count as a plasmon. The lowest zero that is sharp, or has little loss, is the plasmon at 19.18 eV.", "The mean ε₂ of the transitions between bands is already over 1 at 0.3 eV, the lowest energy that is looked at, so no onset is given. A clear window, in which it stays under 1 just above the plasmon, is looked for only where the plasmon lies under 5 eV.", "The absorption of a small sphere of it in water has no strong, clear peak between 0.5 and 5 eV, but rises to 55 μm² per μm³ by 5 eV. The sphere's plasmon needs ε₁ near −3.5 and a small ε₂.", "The remaining notes are on the crystal's structure and ground state.", "The magnetic order is undecided, since the lowest states are too close to rank with confidence. DFT often gives a metal weak moments that the real one lacks, so this one's may not be real."]}, "run_times": {"this_property": ["r²SCAN single point with independent-particle optics (8 atoms, 686 k-points, 75 empty bands, k·p interpolation between the k-points, spin-polarised): 25 s on 16 vCPUs (Intel Xeon)."]}}